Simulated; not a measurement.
{"material": "Nb(110) on TiN(110) (rock salt structure)", "family": "metal films on conducting carbides and nitrides", "design": {"metal": "Nb(110)", "substrate": "TiN(110)"}, "interface": "Nb(110) on TiN(110) (rock salt structure)", "metal_structure": "bcc", "model": "A clean film on a clean face, at 0 K. It is strained to a common cell with at least six of its atoms to a layer, and never to a smaller one or a multiple of that, even where the two lattices match, so it usually meets the face at many different sites. The work of adhesion is the work to part them, or twice the metal's surface energy if that is less. The contact angle follows from it by the Young–Dupré equation.", "method": "r²SCAN+rVV10 with PAW at 450 eV, in the DFT code. The learned potential PET-MAD searched for the face's reconstruction and the film's placing, and DFT relaxed the lowest that it found, with the ceramic's lower half held and the film's outer layers rigid. There is no dipole correction. Each material's crystal and surface energy, and an insulator's band edges, were calculated once beforehand, and aren't among this design's timed runs.", "check_against_measurements": {"summary": "The work of adhesion was compared with published wetting, mostly read at second hand (Samsonov 1980, Xiao 1996, Nicholas 1998, Frage 2002, and others). Nearly all is of liquid drops, whose works were divided by 0.78, the median ratio of the liquids' measured tensions to the calculated surface energies. Only six pairs on these crystals were scored, too few for a verdict. Changes between Ag, Cu, Co and Ni on TiN were 0.89 J/m² off, against 1.68 for predicting none. The one change of substrate was 2.7 J/m² off, against a single doubtful angle for Co on ZrN, so the least change is supported only for a change of metal. On TiN and TiC, Ag, Cu, Co and Sn came out 0.5 to 1.2 J/m² too high. Pairs that reacted in the laboratory or were disputed were left out, though some are allowed here, such as Co on TiC. The angle was not scored, and the height is unchecked. Those six are all on the rock salt structure. Two that were found later, Cu on Mo₂C and Ag on Ti₂SnC, were missed by 0.1 and 0.2 J/m². The second was calculated to wet fully, so its value is just twice silver's surface energy. The other structures are unchecked, as are films of Sb, Bi and compounds.", "properties": {"work of adhesion": {"bar": "missed, with an error in a change of 1.30 J/m² where at most 0.45 was allowed, on 4 independent changes where 8 were needed", "least_change_taken_as_resolved": "1.5 J/m²"}}}, "work_of_adhesion_J_per_m2": 3.78, "work_to_part_J_per_m2": 3.78, "work_to_part_before_sides_relax_J_per_m2": 4.41, "work_to_part_by_PET_MAD_J_per_m2": 3.49, "given_back_as_sides_relax_J_per_m2": {"film": 0.45, "ceramic": 0.18}, "contact_angle_degrees": 58, "metal_surface_energy_J_per_m2": 2.48, "ceramic_surface_energy_mean_of_both_faces_J_per_m2": 3.23, "first_layer_above_highest_ceramic_atom_angstrom": 1.92, "first_layer_to_nearest_ceramic_atom": {"Nb–Ti": {"least_angstrom": 2.6, "mean_angstrom": 2.74, "film_atoms": 11, "film_atoms_near_the_least": 10, "near_means_within_angstrom": 0.35}, "Nb–N": {"least_angstrom": 2.12, "mean_angstrom": 2.45, "film_atoms": 11, "film_atoms_near_the_least": 7, "near_means_within_angstrom": 0.35}}, "in_the_top_angstrom_of_a_cell_of_the_bare_face": "1 N and 1 Ti", "area_angstrom2": 88.4, "film_principal_strains": [0.0523, -0.006], "angle_as_laid_between_film_shortest_in_plane_bond_and_face_shortest_repeat_degrees": 32.2, "k_mesh": [3, 3, 1], "structure_relaxed_by_PET_MAD": {"cell_angstrom": [[2.988, 8.45, 0.0], [-8.963, 4.225, 0.0], [0.0, 0.0, 27.517]], "elements": ["Ti", "Ti", "Ti", "Ti", "Ti", "Ti", "Ti", "N", "N", "N", "N", "N", "N", "N", "Ti", "Ti", "Ti", "Ti", "Ti", "Ti", "Ti", "N", "N", "N", "N", "N", "N", "N", "Ti", "Ti", "Ti", "Ti", "Ti", "Ti", "Ti", "N", "N", "N", "N", "N", "N", "N", "Ti", "Ti", "Ti", "Ti", "Ti", "Ti", "Ti", "N", "N", "N", "N", "N", "N", "N", "Ti", "Ti", "Ti", "Ti", "Ti", "Ti", "Ti", "N", "N", "N", "N", "N", "N", "N", "Ti", "Ti", "Ti", "Ti", "Ti", "Ti", "Ti", "N", "N", "N", "N", "N", "N", "N", "Nb", "Nb", "Nb", "Nb", "Nb", "Nb", "Nb", "Nb", "Nb", "Nb", "Nb", "Nb", "Nb", "Nb", "Nb", "Nb", "Nb", "Nb", "Nb", "Nb", "Nb", "Nb", "Nb", "Nb", "Nb", "Nb", "Nb", "Nb", "Nb", "Nb", "Nb", "Nb", "Nb", "Nb", "Nb", "Nb", "Nb", "Nb", "Nb", "Nb", "Nb", "Nb", "Nb", "Nb"], "positions_angstrom": [[-4.482, 6.337, 5.639], [-4.482, 10.562, 5.639], [-1.494, 6.337, 5.639], [-1.494, 10.562, 5.639], [-7.469, 6.337, 5.639], [1.494, 6.337, 5.639], [-1.494, 2.112, 5.639], [-4.482, 4.226, 5.5], [-4.482, 8.451, 5.5], [-1.494, 4.226, 5.5], [-1.494, 8.451, 5.5], [-7.469, 4.226, 5.5], [1.494, 4.226, 5.5], [1.494, 8.451, 5.5], [-5.976, 4.225, 6.86], [-5.976, 8.45, 6.86], [-2.988, 4.225, 6.86], [-2.988, 8.45, 6.86], [2.987, 8.45, 6.86], [-0.001, 4.225, 6.86], [-0.001, 8.45, 6.86], [-5.975, 6.338, 6.949], [-5.975, 10.563, 6.949], [-2.988, 6.338, 6.949], [-2.988, 10.563, 6.949], [-0.0, 2.112, 6.949], [-0.0, 6.338, 6.949], [-2.988, 2.112, 6.949], [-4.482, 6.338, 8.447], [-4.482, 10.563, 8.447], [-1.494, 6.338, 8.447], [-4.482, 2.113, 8.447], [-7.469, 6.338, 8.447], [1.494, 6.338, 8.447], [-1.494, 2.113, 8.447], [-4.482, 4.225, 8.447], [-4.482, 8.45, 8.447], [-1.494, 4.225, 8.447], [-1.494, 8.45, 8.447], [-7.469, 4.225, 8.447], [1.494, 4.225, 8.447], [1.494, 8.45, 8.447], [-5.981, 4.221, 9.929], [-5.971, 8.447, 9.943], [-2.995, 4.23, 9.938], [-2.992, 8.457, 9.941], [-0.001, -0.003, 9.946], [0.001, 4.223, 9.918], [-0.006, 8.46, 9.936], [-5.97, 6.333, 9.971], [-5.993, 10.558, 9.973], [-2.972, 6.346, 9.97], [-2.995, 10.564, 9.975], [-0.018, 2.108, 9.964], [0.007, 6.343, 9.97], [-2.975, 2.12, 9.964], [-4.449, 6.335, 11.511], [-4.556, 10.56, 11.542], [-1.486, 6.365, 11.534], [-1.448, 10.584, 11.524], [-7.515, 6.309, 11.512], [1.496, 6.328, 11.549], [-1.509, 2.126, 11.533], [-4.474, 4.233, 11.435], [-4.486, 8.445, 11.459], [-1.494, 4.235, 11.399], [-1.486, 8.47, 11.429], [-7.496, 4.21, 11.442], [-7.468, 8.434, 11.41], [1.491, 8.452, 11.434], [-5.987, 4.201, 12.773], [-5.998, 8.333, 12.812], [-2.958, 4.281, 12.798], [-2.971, 8.527, 12.805], [-6.023, 12.684, 12.842], [-0.006, 4.21, 12.753], [0.014, 8.468, 12.817], [-5.979, 6.272, 12.908], [-6.04, 10.49, 13.087], [-2.905, 6.397, 13.048], [-3.001, 10.587, 12.896], [0.008, 2.159, 13.031], [0.003, 6.331, 12.996], [-3.012, 2.159, 13.094], [-9.414, 19.938, 15.099], [-7.237, 18.312, 14.72], [-5.038, 16.042, 15.139], [-11.756, 18.538, 14.999], [-9.725, 16.357, 15.242], [-7.44, 14.587, 14.694], [-5.02, 12.732, 15.376], [-12.065, 14.952, 14.988], [-9.974, 13.182, 15.295], [-4.636, 19.543, 14.687], [-11.483, 22.05, 15.163], [-9.212, 21.728, 17.431], [-7.016, 19.79, 17.323], [-4.909, 17.929, 17.29], [-11.683, 20.208, 17.401], [-9.459, 18.31, 17.351], [-7.295, 16.418, 17.235], [-5.176, 14.5, 17.384], [-11.906, 16.76, 17.438], [-9.722, 14.838, 17.412], [-7.588, 12.893, 17.274], [-5.441, 10.955, 17.388], [-9.354, 20.029, 19.687], [-7.181, 18.108, 19.687], [-5.008, 16.188, 19.687], [-11.798, 18.492, 19.687], [-9.625, 16.572, 19.687], [-7.452, 14.651, 19.687], [-5.28, 12.731, 19.687], [-12.07, 15.035, 19.687], [-9.897, 13.115, 19.687], [-4.736, 19.645, 19.687], [-11.526, 21.949, 19.687], [-9.218, 21.757, 22.017], [-7.045, 19.837, 22.017], [-4.872, 17.916, 22.017], [-11.662, 20.221, 22.017], [-9.489, 18.3, 22.017], [-7.316, 16.38, 22.017], [-5.144, 14.459, 22.017], [-11.934, 16.764, 22.017], [-9.761, 14.843, 22.017], [-7.588, 12.923, 22.017], [-5.415, 11.002, 22.017]]}, "structure_relaxed_by_DFT": {"cell_angstrom": [[2.988, 8.45, 0.0], [-8.963, 4.225, 0.0], [0.0, 0.0, 27.517]], "elements": ["Ti", "Ti", "Ti", "Ti", "Ti", "Ti", "Ti", "N", "N", "N", "N", "N", "N", "N", "Ti", "Ti", "Ti", "Ti", "Ti", "Ti", "Ti", "N", "N", "N", "N", "N", "N", "N", "Ti", "Ti", "Ti", "Ti", "Ti", "Ti", "Ti", "N", "N", "N", "N", "N", "N", "N", "Ti", "Ti", "Ti", "Ti", "Ti", "Ti", "Ti", "N", "N", "N", "N", "N", "N", "N", "Ti", "Ti", "Ti", "Ti", "Ti", "Ti", "Ti", "N", "N", "N", "N", "N", "N", "N", "Ti", "Ti", "Ti", "Ti", "Ti", "Ti", "Ti", "N", "N", "N", "N", "N", "N", "N", "Nb", "Nb", "Nb", "Nb", "Nb", "Nb", "Nb", "Nb", "Nb", "Nb", "Nb", "Nb", "Nb", "Nb", "Nb", "Nb", "Nb", "Nb", "Nb", "Nb", "Nb", "Nb", "Nb", "Nb", "Nb", "Nb", "Nb", "Nb", "Nb", "Nb", "Nb", "Nb", "Nb", "Nb", "Nb", "Nb", "Nb", "Nb", "Nb", "Nb", "Nb", "Nb", "Nb", "Nb"], "positions_angstrom": [[-4.482, 6.337, 5.639], [-4.482, 10.562, 5.639], [-1.494, 6.337, 5.639], [-1.494, 10.562, 5.639], [-7.469, 6.337, 5.639], [1.494, 6.337, 5.639], [-1.494, 2.112, 5.639], [-4.482, 4.226, 5.5], [-4.482, 8.451, 5.5], [-1.494, 4.226, 5.5], [-1.494, 8.451, 5.5], [-7.469, 4.226, 5.5], [1.494, 4.226, 5.5], [1.494, 8.451, 5.5], [-5.976, 4.225, 6.86], [-5.976, 8.45, 6.86], [-2.988, 4.225, 6.86], [-2.988, 8.45, 6.86], [2.987, 8.45, 6.86], [-0.001, 4.225, 6.86], [-0.001, 8.45, 6.86], [-5.975, 6.338, 6.949], [-5.975, 10.563, 6.949], [-2.988, 6.338, 6.949], [-2.988, 10.563, 6.949], [-0.0, 2.112, 6.949], [-0.0, 6.338, 6.949], [-2.988, 2.112, 6.949], [-4.482, 6.338, 8.447], [-4.482, 10.563, 8.447], [-1.494, 6.338, 8.447], [-4.482, 2.113, 8.447], [-7.469, 6.338, 8.447], [1.494, 6.338, 8.447], [-1.494, 2.113, 8.447], [-4.482, 4.225, 8.447], [-4.482, 8.45, 8.447], [-1.494, 4.225, 8.447], [-1.494, 8.45, 8.447], [-7.469, 4.225, 8.447], [1.494, 4.225, 8.447], [1.494, 8.45, 8.447], [-5.974, 4.221, 9.942], [-5.966, 8.442, 9.96], [-2.998, 4.228, 9.964], [-2.993, 8.456, 9.958], [0.01, -0.01, 9.961], [-0.001, 4.219, 9.952], [-0.002, 8.453, 9.953], [-5.975, 6.327, 9.964], [-5.988, 10.553, 9.96], [-2.974, 6.343, 9.959], [-2.988, 10.566, 9.967], [-0.01, 2.105, 9.954], [0.001, 6.336, 9.955], [-2.981, 2.116, 9.955], [-4.448, 6.344, 11.497], [-4.526, 10.542, 11.511], [-1.482, 6.352, 11.522], [-1.425, 10.578, 11.542], [-7.534, 6.314, 11.525], [1.49, 6.313, 11.53], [-1.499, 2.108, 11.528], [-4.465, 4.233, 11.429], [-4.481, 8.446, 11.441], [-1.486, 4.221, 11.412], [-1.482, 8.456, 11.418], [-7.488, 4.206, 11.425], [-7.48, 8.438, 11.416], [1.492, 8.444, 11.414], [-5.979, 4.213, 12.752], [-5.994, 8.316, 12.802], [-2.946, 4.282, 12.82], [-2.968, 8.557, 12.797], [-6.015, 12.63, 12.826], [-0.01, 4.203, 12.804], [0.015, 8.445, 12.806], [-5.963, 6.273, 12.889], [-6.042, 10.485, 13.045], [-2.913, 6.4, 13.039], [-3.003, 10.606, 12.884], [0.023, 2.104, 13.033], [0.001, 6.328, 12.986], [-3.012, 2.119, 13.082], [-9.438, 20.042, 15.065], [-7.272, 18.338, 14.703], [-4.942, 16.16, 15.182], [-11.752, 18.617, 14.979], [-9.781, 16.462, 15.235], [-7.443, 14.715, 14.682], [-5.092, 12.968, 15.278], [-12.113, 15.098, 14.98], [-9.965, 13.338, 15.184], [-4.639, 19.615, 14.679], [-11.438, 22.123, 15.078], [-9.202, 21.821, 17.336], [-7.023, 19.88, 17.212], [-4.902, 18.012, 17.215], [-11.672, 20.303, 17.332], [-9.448, 18.397, 17.278], [-7.297, 16.487, 17.183], [-5.158, 14.55, 17.326], [-11.923, 16.843, 17.357], [-9.746, 14.905, 17.324], [-7.616, 12.963, 17.19], [-5.452, 11.052, 17.283], [-9.357, 20.09, 19.562], [-7.184, 18.169, 19.562], [-5.012, 16.249, 19.562], [-11.802, 18.554, 19.562], [-9.629, 16.633, 19.562], [-7.456, 14.712, 19.562], [-5.283, 12.792, 19.562], [-12.073, 15.097, 19.562], [-9.9, 13.176, 19.562], [-4.74, 19.706, 19.562], [-11.53, 22.01, 19.562], [-9.221, 21.818, 21.893], [-7.048, 19.898, 21.893], [-4.876, 17.977, 21.893], [-11.666, 20.282, 21.893], [-9.493, 18.362, 21.893], [-7.32, 16.441, 21.893], [-5.147, 14.52, 21.893], [-11.937, 16.825, 21.893], [-9.765, 14.905, 21.893], [-7.592, 12.984, 21.893], [-5.419, 11.064, 21.893]]}, "run_times": ["search of a film's placings with PET-MAD (128 atoms): 135 s on 16 vCPUs (AMD EPYC).", "r²SCAN+rVV10 relaxation of a slab, 5 runs (44 to 128 atoms): 42 to 344 s each on 16 vCPUs (AMD EPYC, Intel Xeon)."]}